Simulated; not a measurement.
{"formula": "MgNi4O8", "space_group": "R-3m", "property": "vacancy", "of": {"defect": "Mg vacancy", "charge": 0}, "method": {"name": "r²SCAN+U (U = 2.4 eV on Ni) supercell, relaxed in a fixed cell", "program": "dft", "known_error": ""}, "notes": ["It is in an antiferromagnetic supercell of 104 atoms that repeats every 11.3 Å.", "In the compound the chemical potential of Mg is at most its element's, and wherever it is lower, the vacancy costs less by as much.", "Only the neutral defect was calculated, though in a crystal with a gap a charged one may cost less.", "The remaining notes are on the crystal's structure and ground state.", "In our tests on oxides of divalent Mn or Ni, the gap in r²SCAN with a U was mostly too narrow, by up to 1.8 eV.", "r²SCAN+U can choose the wrong magnetic order, or give one to a crystal that really has none."], "values": {"formation_energy_with_its_atom_put_in_its_element_eV": 8.54, "element_as": "hcp Mg (space group P6_3/mmc)", "change_of_net_moment_muB": 0.0}, "structure": {"cell": {"a": 5.65, "c": 14.648}, "sites": [["Mg", "3a", 0, 0, 0], ["Ni", "3b", 0, 0, 0.5], ["Ni", "9d", 0.5, 0, 0.5], ["O", "6c", 0, 0, 0.2312], ["O", "18h", 0.154, 0.846, 0.098]], "relaxed_in": "r²SCAN+U (U = 2.4 eV on Ni)", "starting_structure": "a calculated one from the Materials Project"}, "ground_state": {"method": "r²SCAN+U", "program": "dft", "energy_above_hull_meV_per_atom": 55, "magnetic_order": "antiferromagnetic"}, "notes_on_the_results": {"notes": ["Relaxing moves the nearest atoms: 6 O by 0.04 to 0.20 Å outwards.", "The crystal's gap in r²SCAN+U is 0.78 eV, and the vacancy leaves 1.0 electrons in it, about 0.2 eV above the valence band, and 1.0 empty states in it, about 0.5 eV above the valence band. Further empty levels lie down to about 0.2 eV under the conduction band.", "If Mg's charge in the crystal is +2, as was assumed, its vacancy leaves two holes. A U can hold them on single atoms, so relaxations were started with them on chosen atoms, and with none chosen. In the lowest, they go partly to 2 Ni at 4.1 Å from the empty site. The moment within those atoms' spheres is 1.0 to 1.1 μB, against 1.7 in the crystal. Of the four starts, two ended in that state. The start on 2 Ni at 4.1 Å ended with them on 3 Ni at 4.1 Å, 0.35 eV higher, and with a net moment of 2.0 μB in the cell against the lowest's 0.0. The start on 2 Ni at 7.0 Å ended with them on 3 Ni at 4.1 Å, 0.31 eV higher, and with a net moment of 2.0 μB in the cell against the lowest's 0.0. No start put a lone hole on a single anion. Other placements may be lower.", "A learned potential (PET-OMat) gave DFT its first guess, and found no other low minimum by pushing the atoms around this vacancy. Two further starting structures for DFT had a new bond between two of the vacancy's anions. One of those gave the lowest form, though those anions moved apart again. Also relaxed: the same site from its first guess, 0.02 eV higher (its largest move is O's 0.20 Å and its highest filled level lies about 0.2 eV above the valence band); the same site from a starting structure with bonded anions, 1.45 eV higher, or less, since a start of its electrons didn't finish (its largest move is O's 0.77 Å, its shortest new contact is O–O at 1.40 Å and its highest filled level lies about 0.2 eV above the valence band)."]}, "run_times": {"this_property": ["The learned potential PET-OMat, relaxations of a supercell with a vacancy (103 atoms, 1 defect position): 89 s on 16 vCPUs (AMD EPYC).", "r²SCAN+U relaxation in a fixed cell, 11 runs (2×2×2 k-mesh, spin-polarised): from 2.2 min (104 atoms, 6 steps) to 12 min (103 atoms, 15 steps) on 16 vCPUs (AMD EPYC), summing to 62 min.", "r²SCAN+U single point (26 atoms, 32 k-points, spin-polarised): 35 s on 4 vCPUs (Intel Xeon).", "r²SCAN+U single point, 3 runs (spin-polarised): from 28 s (26 atoms, 200 k-points) to 14 min (103 atoms, 50 k-points) on 16 vCPUs, summing to 21 min.", "r²SCAN+U relaxation in a fixed cell, with its SCF unconverged (103 atoms, 2×2×2 k-mesh, spin-polarised, 1 step): 40 min on 16 vCPUs (AMD EPYC).", "Together these used 33 vCPU-hours.", "Its runs, timed or not, include those on the perfect crystal, but not any shared ones behind its element's energy."]}}